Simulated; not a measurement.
{"formula": "EuMn2As2", "space_group": "P-3m1", "property": "magnetic moments under pressure", "method": {"name": "r²SCAN, from cells of slightly less and more volume with the shape and atoms relaxed, at 0 K", "program": "dft", "known_error": "In our tests of r²SCAN on three strongly magnetic metals, the net moment's fall with pressure was within 12% of the measured one in two of them, but three times too small in YFe₂, and in 29 crystals whose d ln m/d ln V was 1 or more, another meta-GGA found no magnetic order in half, and typically differed by a factor of two in the rest."}, "notes": ["r²SCAN can give V, Cr or Mn moments that are too large, or that the real metal lacks, and may then make it far too soft. In one test, on ten metals in which a third or more of the atoms were of those elements and had at least 1 μB, three bulk moduli were 24 to 43% below the measured ones, and the rest within 18%.", "The remaining notes are on the crystal's structure and ground state.", "r²SCAN can make the volume of a compound of divalent Eu 5% too small.", "r²SCAN can give a metal moments that are too large, or that the real one lacks, and can choose the wrong order.", "r²SCAN's large moments on Mn made several metals' volumes over 5% too large in our tests."], "caution": "The crystal's structure or ground state is in some doubt; see the notes after the results.", "structure": {"cell": {"a": 4.256, "c": 7.079}, "sites": [["Eu", "1a", 0, 0, 0], ["Mn", "2d", "1/3", "2/3", 0.3804], ["As", "2d", "1/3", "2/3", 0.7361]], "relaxed_in": "r²SCAN", "starting_structure": "a measured one from the Crystallography Open Database"}, "values": {"log_moment_slope_with_log_volume": 0.22, "hydrostatic_bulk_modulus_GPa": 56.5}, "ground_state": {"method": "r²SCAN", "program": "dft", "energy_above_hull_meV_per_atom": 0, "magnetic_order": "ferrimagnetic", "kind_of_order_is_decided_in_this_method": false}, "notes_on_the_results": {"notes": ["With 2% less and more volume (steps of 0.02 in ln V), and the shape and atoms relaxed, in the same magnetic order, the pressure changes by +1.18 and −1.09 GPa, which is a bulk modulus of 56.5 GPa. Each 1% of volume changes a by 0.32% and c by 0.36%.", "The integral of the spin density's size, which is 3.21 μB per atom, changes by −0.44% when squeezed and by +0.42% when stretched, so d ln m/d ln V is 0.22. The net moment changes by −0.004 and +0.002 μB per formula unit.", "The remaining notes are on the crystal's structure and ground state.", "The magnetic order is undecided, since the lowest states are too close to rank with confidence.", "In its magnetic order, a distortion shifts atoms by up to 0.02 Å, which is averaged out in the structure that is given.", "r²SCAN puts europium's filled 4f states too high, which often closes a gap, and then makes its magnetic order unreliable. In that functional the crystal's electrons nearly fill whole bands, so the real one may well be a semiconductor."]}, "run_times": {"this_property": ["r²SCAN relaxation in a fixed cell, 5 runs (5 atoms, 972 k-points, spin-polarised): from 14 s (1 step) to 30 s (4 steps) on 16 vCPUs (AMD EPYC), summing to 1.7 min."]}}